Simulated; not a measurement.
{"formula": "CsEuPSe4", "space_group": "P2_1/m", "property": "relaxed structure and formation energy", "method": {"name": "r²SCAN+rVV10", "program": "dft"}, "notes": ["A learned potential took the relaxation's first steps, and DFT finished it. No distortion of lower symmetry was looked for, except any that an order of spins or orbitals brings, so the crystal may be unstable against one.", "The hull is built from a list of measured and predicted phases of these elements, in the same method. Most of those were relaxed by a learned potential and then loosely by DFT, which in a few left the potential's cell as it was.", "A label such as Se1 counts that element's sites, in the structure's order.", "Our list of phases has no other structure of this formula, so none was compared.", "r²SCAN can make the volume of a compound of divalent Eu 5% too small.", "Its gap is called direct or indirect in the zone of the magnetic cell, which is twice as large as the crystal's primitive cell and folds its bands. r²SCAN puts europium's filled 4f states too high, so the real gap may be much wider than r²SCAN's.", "r²SCAN+rVV10 can choose the wrong magnetic order, or give one to a crystal that really has none."], "caution": "Some of these results are doubtful; see the notes after them.", "structure": {"cell": {"a": 6.601, "b": 7.06, "c": 9.856, "beta": 110.82}, "sites": [["Cs", "2e", 0.2116, 0.25, 0.422], ["Eu", "2e", 0.2795, 0.25, 0.9608], ["P", "2e", 0.6815, 0.25, 0.812], ["Se", "2e", 0.8744, 0.25, 0.0471], ["Se", "2e", 0.8841, 0.25, 0.6772], ["Se", "4f", 0.4691, 0.5033, 0.7709]], "relaxed_in": "r²SCAN+rVV10", "before_relaxation": {"source": "a calculated one from the Open Quantum Materials Database", "space_group": "P2_1/m", "cell": {"a": 6.852, "b": 7.09, "c": 9.837, "beta": 107.52}, "sites": [["Cs", "2e", 0.2225, 0.25, 0.4317], ["Eu", "2e", 0.2702, 0.25, 0.956], ["P", "2e", 0.7, 0.25, 0.824], ["Se", "2e", 0.8793, 0.25, 0.0538], ["Se", "2e", 0.9012, 0.25, 0.6846], ["Se", "4f", 0.4933, 0.5007, 0.7836]]}}, "values": {"formation_energy_eV_per_atom": -1.198, "energy_above_hull_meV_per_atom": 0, "cohesive_energy_eV_per_atom": 3.7, "band_gap_eV": 0.09, "gap_is_direct": true, "least_direct_gap_eV": 0.09, "density_g_per_cm3": 4.89, "volume_Å3_per_atom": 30.67, "magnetic_order": "antiferromagnetic", "kind_of_order_is_decided_in_this_method": false, "net_moment_μB_per_formula_unit": 0.0, "dimensions_of_bonding": 3, "is_polar": false, "nearest_neighbours_Å": {"P–Se": 2.19, "Eu–Se": 3.07, "Cs–Se": 3.57}, "neighbours": {"Cs": "9 Se at 3.57 to 4.25 Å [2 more Se at 4.56 Å]", "Eu": "9 Se (6 at 3.07 to 3.15 and 3 at 3.67 to 3.71 Å)", "P": "4 Se (1 at 2.19, 1 at 2.21 and 2 at 2.22 Å)", "Se1": "1 P at 2.21 Å, 4 Eu (1 at 3.08, 2 at 3.67 and 1 at 3.71 Å) and 1 Cs at 3.57 Å", "Se2": "1 P at 2.19 Å, 1 Eu at 3.07 Å and 4 Cs (2 at 3.66, 1 at 3.86 and 1 at 4.25 Å)", "Se3": "1 P at 2.22 Å, 2 Eu at 3.11 and 3.15 Å and 2 Cs at 3.71 and 3.73 Å"}, "shortest_distances_of_other_pairs_Å": {"Eu–P": 3.46, "Cs–P": 3.99}, "lowest_mixture_of_other_formulas": [{"formula": "Cs4P2Se6", "space_group": "P2_1/c", "share_of_atoms": 0.429, "formation_energy_eV_per_atom": -1.017, "structure_is_from": "OQMD"}, {"formula": "EuPSe3", "space_group": "P2_1/c", "share_of_atoms": 0.357, "formation_energy_eV_per_atom": -1.113, "structure_is_from": "the Materials Project"}, {"formula": "EuSe2", "space_group": "P2_1", "share_of_atoms": 0.214, "formation_energy_eV_per_atom": -1.651, "structure_is_by_analogy": true}], "energy_above_that_mixture_meV_per_atom": -11}, "notes_on_the_results": {"notes": ["The lowest orders that were compared lie within 1 meV per magnetic atom of each other, so in this method the crystal would order only below about 10 K, if at all, unless other pairs of spins couple more strongly.", "Through its 9 Se, Eu shares faces with 2 Eu and 1 P, edges with 2 Eu and 3 P, and corners with 4 Eu. Through its 4 Se, P shares a face with 1 Eu, and edges with 3 Eu. That count leaves out Cs.", "The formation energy is relative to bcc Cs, distorted bcc Eu (antiferromagnetic in r²SCAN+rVV10), black P (measured enthalpies usually start from red P or else from white P, which lies higher) and trigonal Se.", "The magnetic order is undecided, since the lowest states are too close to rank with confidence."], "on_the_method": {"known_error": "On compounds with a large volume per atom in our tests, it missed measured formation enthalpies by 0.06 eV per atom and volumes by 1.7% on average. Its competing phases and elements may have used any of our builds. Put on one zero, their energies agreed within 0.13 meV per atom in nine of ten, but about one magnetic run in fifty ended in another state."}}, "run_times": {"relaxation_and_ground_state": ["The learned potential PET-OMat, first guess at the structure, which DFT may not use (14 atoms): 11 s on 4 vCPUs (AMD EPYC).", "r²SCAN+rVV10 single point (14 atoms, 24 k-points, spin-polarised): 46 s on 4 vCPUs (Intel Xeon).", "r²SCAN+rVV10 single point, 16 runs (spin-polarised): from 10 s (14 atoms, 80 k-points, light settings) to 68 s (28 atoms, 120 k-points) on 16 vCPUs, summing to 7.6 min.", "r²SCAN+rVV10 relaxation, 2 runs (14 atoms, spin-polarised): 19 s (90 k-points, 2 steps) and 49 s (48 k-points, 7 steps) on 16 vCPUs.", "r²SCAN+rVV10 single point with band energies, 2 runs (28 atoms, 120 k-points, spin-polarised): 67 s (bands at 21 k-points) and 5.6 min (bands at 111 k-points) on 16 vCPUs.", "Together these used 4.2 vCPU-hours."]}}